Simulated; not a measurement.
{"formula": "CaAlSiO4(OH)", "space_group": "P2_12_12_1", "property": "band gap under pressure", "method": {"name": "r²SCAN, from cells of slightly less and more volume with the shape and atoms relaxed, at 0 K", "program": "dft", "known_error": "In our tests of r²SCAN on nine mostly stiff crystals without moments, the gap's dE/d ln V was on average 1.0 eV from the measured one and its dE/dP 7 meV per GPa, though a soft crystal's error per GPa can be many times that."}, "notes": ["The remaining notes are on the crystal's structure and ground state.", "The gap in r²SCAN is typically 20 to 30% too narrow, by our tests."], "values": {"gap_slope_with_pressure_meV_per_GPa": 71.3, "gap_slope_with_log_volume_eV": -10.3, "least_direct_gap_slope_with_log_volume_eV": -10.7, "hydrostatic_bulk_modulus_GPa": 144}, "structure": {"cell": {"a": 5.68, "b": 7.048, "c": 8.529}, "sites": [["Ca", "4a", 0.0297, 0.1376, 0.3361], ["Al", "4a", 0.243, 0.2612, 0.9951], ["H", "4a", 0.0189, 0.9777, 0.0081], ["Si", "4a", 0.0124, 0.6192, 0.8099], ["O", "4a", 0.0046, 0.1039, 0.0652], ["O", "4a", 0.0101, 0.9286, 0.5715], ["O", "4a", 0.0726, 0.7878, 0.9316], ["O", "4a", 0.2322, 0.1475, 0.79], ["O", "4a", 0.2417, 0.6122, 0.6924]], "relaxed_in": "r²SCAN", "starting_structure": "a measured one from the Crystallography Open Database"}, "ground_state": {"method": "r²SCAN", "program": "dft", "energy_above_hull_meV_per_atom": 0, "band_gap_eV": 6.31, "magnetic_order": "none"}, "notes_on_the_results": {"notes": ["With 2% less and more volume (steps of 0.02 in ln V), and the shape and atoms relaxed, the pressure changes by +3.06 and −2.70 GPa, which is a bulk modulus of 144 GPa. Each 1% of volume changes a by 0.36%, b by 0.42% and c by 0.22%.", "The r²SCAN gap changes by +207 meV when squeezed and by −203 meV when stretched, so dE/d ln V is −10.26 eV and dE/dP is 71.3 meV per GPa.", "The least direct gap changes by +218 meV when squeezed and by −211 meV when stretched, so its dE/d ln V is −10.74 eV and its dE/dP is 74.5 meV per GPa."]}, "run_times": {"this_property": ["r²SCAN relaxation in a fixed cell, 6 runs (36 atoms, 120 k-points): from 25 s (2 steps) to 53 s (5 steps) on 16 vCPUs (AMD EPYC), summing to 3.9 min.", "r²SCAN single point with band energies, 3 runs (36 atoms, bands at 49 k-points): from 15 s (24 k-points) to 19 s (36 k-points) on 16 vCPUs (AMD EPYC), summing to 51 s.", "Together these used 77 vCPU-minutes."]}}